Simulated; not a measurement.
{"formula": "As2Te5", "space_group": "C2/m", "property": "Seebeck coefficient against doping and temperature", "of": {"carriers": "electrons"}, "method": {"name": "Boltzmann equation at a constant relaxation time, on HSE06's bands with spin–orbit coupling, as our own script fitted them to its levels and r²SCAN's", "program": "The DFT code and BoltzTraP2 26.3.1", "known_error": "In our tests on five undoped semimetals at 300 K, it had the wrong sign in two, and missed the measured coefficients by 8 to 79 μV/K, while it gave another, Fe₂VAl, a false gap of about 1 eV. In later tests with the DFT code on ScAs and WSi₂, whose bands overlap by over 1 eV, it had the right signs, and missed their small coefficients by up to 7 μV/K. Our only test on a doped crystal whose bands overlap by over 0.1 eV in r²SCAN was Cu₃SbSe₄, which is really a semiconductor, and there it missed measured coefficients by up to 370 μV/K."}, "notes": ["BoltzTraP2 interpolated the bands from 698 k-points that symmetry leaves distinct, and misses further points near the edges by about 2 meV.", "Each mass is that of one parabolic band with as many electrons and the same conductivity or Seebeck coefficient. Those are of the electrons alone, and count the undoped crystal's own among them.", "While one sign of carrier conducts, the coefficient depends on how the relaxation time changes with energy, and not on its length. The second set of values has scattering in proportion to the density of states, which in doped crystals missed measurements by more, nearly always falling short, and sometimes had the wrong sign. Among undoped semimetals it had the measured sign in CoSi, NbP, NbAs, TaAs and ScAs, but on r²SCAN's bands not in Fe₂VAl.", "Doping only moves the Fermi level in the static crystal's bands, which is crude at 10²¹ per cm³. Phonon drag and polarons are left out, and whether the crystal can be so doped or so heated isn't calculated."], "caution": "Some of these results are doubtful; see the notes after them.", "values": {"net_doping_per_cm3": [1e+18, 1e+19, 1e+20, 1e+21], "seebeck_coefficient_microvolt_per_K": {"300 K": [23, 9, -68, -22], "600 K": [10, -4, -98, -44], "900 K": [-16, -25, -94, -68]}, "seebeck_coefficient_with_scattering_by_density_of_states_microvolt_per_K": {"300 K": [14, 7, -19, -15], "600 K": [-2, -5, -25, -19], "900 K": [-19, -20, -30, -21]}, "seebeck_coefficient_by_axis_microvolt_per_K": {"best conducting": {"300 K": [29, 17, -78, -24], "600 K": [-9, -27, -120, -47], "900 K": [-41, -51, -121, -69]}, "second": {"300 K": [14, -5, -55, -21], "600 K": [20, 9, -73, -44], "900 K": [0, -7, -65, -73]}, "third": {"300 K": [34, 26, -63, 17], "600 K": [54, 41, -74, 13], "900 K": [53, 46, -31, -13]}}, "conductivity_over_relaxation_time_1e18_per_ohm_m_s": {"300 K": [5.0, 4.8, 9.6, 70], "600 K": [7.3, 7.3, 11, 69], "900 K": [11, 11, 14, 67]}, "conductivity_over_relaxation_time_by_axis_1e18_per_ohm_m_s": {"best conducting": {"300 K": [7.3, 6.9, 15, 150], "600 K": [10, 10, 17, 140], "900 K": [17, 17, 23, 140]}, "second": {"300 K": [6.2, 6.1, 12, 58], "600 K": [9.7, 9.6, 12, 58], "900 K": [13, 13, 15, 58]}, "third": {"300 K": [1.5, 1.4, 2.0, 5.0], "600 K": [2.1, 2.0, 2.4, 5.6], "900 K": [3.1, 3.0, 3.1, 6.1]}}, "undoped_seebeck_coefficient_microvolt_per_K": {"300 K": 25, "600 K": 11, "900 K": -15}, "undoped_seebeck_coefficient_with_scattering_by_density_of_states_microvolt_per_K": {"300 K": 14, "600 K": -2, "900 K": -19}, "undoped_seebeck_coefficient_by_axis_microvolt_per_K": {"best conducting": {"300 K": 31, "600 K": -7, "900 K": -40}, "second": {"300 K": 16, "600 K": 21, "900 K": 0}, "third": {"300 K": 35, "600 K": 55, "900 K": 54}}, "undoped_conductivity_over_relaxation_time_1e18_per_ohm_m_s": {"300 K": 5.0, "600 K": 7.3, "900 K": 11}, "undoped_conductivity_over_relaxation_time_by_axis_1e18_per_ohm_m_s": {"best conducting": {"300 K": 7.3, "600 K": 10, "900 K": 17}, "second": {"300 K": 6.2, "600 K": 9.8, "900 K": 13}, "third": {"300 K": 1.5, "600 K": 2.1, "900 K": 3.1}}, "undoped_carriers_of_each_sign_per_cm3": {"300 K": 1.8e+19, "600 K": 3.4e+19, "900 K": 6.5e+19}, "fermi_level_above_the_conduction_band_bottom_eV": {"300 K": [0.06, 0.08, 0.19, 0.53], "600 K": [0.07, 0.08, 0.17, 0.52], "900 K": [0.08, 0.09, 0.16, 0.51]}, "conductivity_mass_in_electron_masses": {"300 K": [0.27, 0.27, 0.3, 0.4], "600 K": [0.29, 0.29, 0.31, 0.41], "900 K": [0.31, 0.32, 0.32, 0.42]}, "seebeck_mass_in_electron_masses": {"300 K": [0.36, 0.37, 0.53, 0.74], "600 K": [0.48, 0.49, 0.59, 0.75], "900 K": [0.59, 0.6, 0.64, 0.79]}, "highest_power_factor_over_relaxation_time_1e10_W_per_m_K2_s": {"300 K": 6.8, "600 K": 20, "900 K": 35}, "doping_at_that_power_factor_per_cm3": {"300 K": 2e+20, "600 K": 3e+20, "900 K": 5e+20}, "seebeck_coefficient_at_that_power_factor_microvolt_per_K": {"300 K": -58, "600 K": -88, "900 K": -95}, "with_a_coefficient_of_at_least_100_microvolt_per_K": {"highest_power_factor_over_relaxation_time_1e10_W_per_m_K2_s": {"600 K": 18, "900 K": 35}, "doping_at_that_power_factor_per_cm3": {"600 K": 2e+20, "900 K": 4e+20}, "seebeck_coefficient_at_that_power_factor_microvolt_per_K": {"600 K": -100, "900 K": -101}}, "overlap_of_these_bands_eV": 0.13}, "structure": {"cell": {"a": 14.142, "b": 4.037, "c": 8.481, "beta": 115.83}, "sites": [["As", "4i", 0.2816, 0, 0.1531], ["Te", "2a", 0, 0, 0], ["Te", "4i", 0.2174, 0, 0.6366], ["Te", "4i", 0.5132, 0, 0.7489]], "relaxed_in": "r²SCAN+rVV10", "starting_structure": "a calculated one from the Open Quantum Materials Database"}, "ground_state": {"method": "r²SCAN+rVV10", "program": "dft", "energy_above_hull_meV_per_atom": 46, "magnetic_order": "none"}, "notes_on_the_results": {"notes": ["The bands are r²SCAN's, corrected by a fit to HSE06's own levels at 51 k-points. Near the edges the fit misses a point that is left out of it by about 18 meV, on average.", "The bands have an overlap of 0.13 eV, against an overlap of 0.15 eV in r²SCAN with spin–orbit coupling. A narrow gap or an overlap can change much with the method, and these results with it. HSE06 was made self-consistent on a thin k-mesh, which can widen a narrow gap by about 0.05 eV.", "Within 0.3 eV of their bottom, the conduction bands have minima at the zone-boundary point k = (1, 0, 0) (one valley). Here k is in the reciprocal axes of the conventional cell. Valleys with a barrier of under 15 meV between them count as one.", "If the real crystal has a gap, even HSE06 may leave it too narrow or closed, since the structure was relaxed without one, which can move the bonds that set it.", "The undoped crystal's own electrons and holes change the coefficient by 10 μV/K or more up to 10¹⁹ per cm³ at 300 K, up to 10²⁰ at 600 K and up to 10²⁰ at 900 K, and the second set's often at heavier doping and lower temperature too. Those values, of which some even have their sign reversed, hang on the overlap, and on giving electrons and holes the same relaxation time.", "The undoped values hang on the overlap, and the coefficient above all on the assumption that electrons and holes have the same relaxation time. At 600 K the two sets disagree even in its sign, so the bands alone don't settle it.", "The values without an axis are for grains of all orientations side by side. In so low a symmetry the axes are the conductivity's principal ones, which are found anew at each doping and temperature. It can conduct under 5% as well along the third as it does at best, so the coefficient there is of little use, and a few carriers of the other sign can set it.", "The highest power factor is sought among the dopings of 10¹⁷ to 10²¹ per cm³ that give the coefficient the carriers' own sign, and leave the Fermi level within 0.5 eV of the overlap. At 300, 600 and 900 K its coefficient is under 100 μV/K in size, so the carriers' own conduction of heat would leave a poor thermoelectric.", "The remaining notes are on the crystal's structure and ground state.", "The crystal's relaxation moved far from the starting structure.", "The ground state's bands, in r²SCAN+rVV10, touch or overlap only slightly, and that functional can close a real gap."]}, "run_times": {"this_property": ["r²SCAN single point (7 atoms, 48 k-points): 7 s on 4 vCPUs (AMD EPYC).", "r²SCAN single point (7 atoms, 441 k-points): 11 s on 16 vCPUs (AMD EPYC).", "r²SCAN single point with band energies (7 atoms, 200 k-points, bands at 285 k-points): 14 s on 16 vCPUs (AMD EPYC).", "r²SCAN single point with band energies, 2 runs (7 atoms, 200 k-points): 15 s (bands at 30 k-points) and 16 s (bands at 16 k-points) on 4 vCPUs (AMD EPYC).", "r²SCAN+SOC single point with band energies, 12 runs (7 atoms, 240 k-points): from 15 s (bands at 9 k-points) to 36 s (bands at 71 k-points) on 16 vCPUs (AMD EPYC), summing to 5.5 min.", "Gaussian-process model of a hybrid's correction to the bands, 4 runs: 2 s each on 4 vCPUs (Intel Xeon), summing to 8 s.", "HSE06+SOC single point with band energies, 3 runs (7 atoms, 20 k-points, light settings): from 61 s (bands at 12 k-points) to 92 s (bands at 18 k-points) on 16 vCPUs (AMD EPYC), summing to 3.6 min.", "BoltzTraP2, band interpolation and Boltzmann transport (7 atoms, 6 bands, 698 irreducible k-points): 26 s on 4 vCPUs (Intel Xeon).", "BoltzTraP2, band interpolation and search for valleys (7 atoms, 6 bands, 698 irreducible k-points): 24 s on 4 vCPUs (Intel Xeon).", "Together these used 2.6 vCPU-hours."]}}